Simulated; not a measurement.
{"material": "amorphous Zr₇₀Ta₃₀ oxide", "family": "amorphous high-κ oxides", "design": {"base": "Zr", "second": "Ta", "second_percent": 30, "third": null, "third_percent": 0, "fourth": null, "fourth_percent": 0, "nitrogen": 0}, "nominal_atomic_percent": {"O": 68.25, "Ta": 9.52, "Zr": 22.22}, "method": "One cell of this glass, which learned potentials quenched from the melt and DFT then relaxed. One cell's values scatter about the glass's. Springs kept the hot anions from pairing. So fast a quench leaves more disorder than a real glass has, and the composition may really crystallise or unmix. VASP then calculated the cells in r²SCAN+rVV10 at one k-point, without spin. A cell counts as relaxed if no force is over 0.15 eV/Å. A learned potential proposes how the ions follow a strain or a field, and directions in which it slides are pinned. That can leave one cell's modulus a fifth too high. The moduli are Voigt's averages, an upper bound. Neighbours are counted within 1.32 times the cation's usual distance to its three nearest anions, and their means are over the cations. The mean bond length averages each kind of bond's median. The formation energy is from the elements' crystals and molecules, whose runs had their own cutoff and k-meshes, with no correction. The electrons' responses are plain r²SCAN's. The spectrum is of independent electrons on a finer mesh, with the empty bands raised by HSE06's shift. Tauc's line is fitted where α is 30,000 to 200,000 per cm, and no gap is given where it ends well below the cells' lowest transitions. The index is at 633 nm, from ε∞ in a finite field, with that spectrum's dispersion.", "check_against_measurements": {"summary": "Against measurements on dense films and bulk glasses of oxides and oxynitrides, this method's mean error, and its root-mean-square error in a change, were: density 1% low and 5% (45 cases); Young's modulus 18% low and 21% (29 cases); index 1% high and 3% (34 cases); dielectric constant κ 3% low and 37% (76 cases); Tauc gap 13% low and 23% (31 cases, and 1 with no value). Over amorphous materials of all sorts, they were 1% high and 2% for 50 bond lengths, and 1% high and 13% for 53 coordination numbers. No formation energy or thermal conductivity was compared.", "properties": {"density": {"bar": "met", "least_change_taken_as_resolved": "12%"}, "Young's modulus": {"bar": "missed, with an error in a change of 21% (23% among films), against a bar of 11% and 64% for predicting no change", "least_change_taken_as_resolved": "26%"}, "refractive index": {"bar": "missed, with an error in a change of 4.1% among films, against a bar of 3.5% and 19% for predicting no change", "least_change_taken_as_resolved": "7%"}, "dielectric constant κ": {"bar": "missed, with an error in a change of 37% (45% among films), against a bar of 15% and 90% for predicting no change", "least_change_taken_as_resolved": "57%"}, "Tauc gap": {"bar": "missed, with an error in a change of 23%, against a bar of 9% and 39% for predicting no change", "least_change_taken_as_resolved": "26%"}, "mean bond length": {"bar": "missed, with an error in a change of 2.7% among films, against a bar of 2% and 22% for predicting no change", "least_change_taken_as_resolved": "4%"}, "mean coordination number": {"bar": "missed, with an error in a change of 13% (15% among films), against a bar of 10% and 69% for predicting no change", "least_change_taken_as_resolved": "17%"}}}, "known_limit": "In the comparison with measurements, five of nine films with much La or Zr had a calculated κ of 1.6 to 1.8 times the measured one, though two of LaLuO₃ had a third too little. So a rise in κ that comes from adding either may not be real.", "atoms_in_the_cell": {"O": 71, "Ta": 10, "Zr": 23}, "density_g_per_cm3": 5.982, "youngs_modulus_gpa": 92.828, "mean_coordination": 6.121, "mean_bond_length_angstrom": 2.082, "formation_energy_ev_per_atom": -3.428, "bulk_modulus_gpa": 71.224, "shear_modulus_gpa": 36.182, "failures": [], "structure_from_the_learned_potential": {"cubic_cell_side_angstrom": 11.278, "positions_angstrom": {"O": [[4.63, 7.072, 7.564], [2.799, 10.595, 3.545], [1.742, 4.715, 2.319], [4.222, 10.459, 8.042], [10.84, 2.43, 6.893], [9.376, 3.423, 4.95], [5.654, 6.654, 9.819], [10.862, 10.294, 6.426], [3.093, 1.622, 8.977], [5.054, 5.7, 3.537], [6.616, 1.936, 6.827], [2.345, 7.136, 0.383], [5.724, 3.557, 10.389], [0.042, 7.353, 9.52], [3.117, 0.2, 11.204], [0.808, 9.254, 4.415], [0.772, 0.411, 8.472], [2.569, 1.909, 2.923], [6.361, 11.052, 3.225], [2.19, 1.524, 6.145], [1.476, 4.32, 7.381], [7.394, 5.114, 9.234], [4.105, 3.605, 5.029], [0.434, 7.308, 2.2], [4.83, 8.383, 0.648], [9.763, 10.117, 8.763], [1.829, 6.791, 4.189], [7.057, 6.849, 1.016], [3.01, 3.109, 0.004], [0.791, 4.151, 4.725], [8.969, 0.715, 7.189], [8.243, 8.447, 5.455], [0.259, 0.76, 1.572], [10.588, 4.998, 8.435], [5.723, 1.301, 9.098], [1.484, 9.574, 1.533], [7.616, 1.369, 0.998], [4.702, 5.653, 0.681], [3.413, 8.732, 9.476], [8.841, 7.647, 3.218], [7.785, 5.296, 3.898], [4.912, 1.52, 1.386], [3.083, 5.701, 9.742], [3.941, 8.869, 5.642], [9.65, 0.529, 10.807], [7.526, 4.352, 1.132], [6.605, 6.368, 5.841], [9.837, 2.923, 1.047], [6.226, 8.606, 3.51], [0.741, 4.905, 10.721], [1.039, 9.696, 10.066], [5.978, 4.401, 7.239], [10.056, 7.953, 7.376], [1.966, 9.906, 7.293], [10.426, 6.085, 4.917], [4.873, 0.126, 5.519], [8.641, 10.868, 4.97], [7.617, 7.549, 8.187], [6.634, 3.012, 3.483], [0.139, 0.975, 4.54], [6.856, 10.27, 7.288], [8.753, 2.737, 9.277], [3.731, 8.287, 3.009], [9.087, 10.46, 2.085], [9.892, 8.237, 0.43], [10.115, 5.207, 2.399], [9.311, 5.733, 10.768], [8.93, 1.661, 3.177], [0.122, 2.56, 9.556], [1.884, 7.44, 7.599], [8.849, 5.566, 6.777]], "Ta": [[9.651, 0.843, 1.339], [1.821, 8.457, 3.122], [3.461, 8.552, 7.399], [8.52, 6.598, 5.101], [0.54, 5.665, 3.442], [4.038, 7.386, 10.624], [6.311, 6.246, 7.819], [6.454, 1.448, 2.378], [6.489, 5.221, 11.102], [5.648, 0.335, 7.233]], "Zr": [[8.712, 3.679, 2.822], [2.478, 4.904, 0.461], [8.827, 9.846, 6.9], [10.619, 4.392, 6.347], [5.852, 4.542, 4.856], [2.562, 10.91, 9.302], [4.397, 1.912, 10.673], [10.182, 3.829, 10.537], [2.148, 0.35, 1.775], [8.091, 9.57, 3.571], [10.041, 0.964, 8.877], [5.38, 7.198, 2.313], [9.345, 6.586, 8.747], [1.217, 10.908, 5.496], [4.681, 9.944, 4.12], [1.465, 2.352, 7.96], [1.334, 5.803, 8.8], [2.386, 2.839, 4.596], [9.079, 6.754, 1.374], [9.64, 1.4, 5.298], [6.859, 3.0, 8.558], [0.198, 9.137, 8.182], [0.561, 8.285, 0.163]]}}, "structure_relaxed_by_dft": {"cubic_cell_side_angstrom": 11.187, "positions_angstrom": {"O": [[4.581, 7.06, 7.941], [2.643, 10.429, 3.608], [1.894, 4.625, 2.598], [3.98, 10.581, 7.757], [10.61, 2.382, 6.948], [9.18, 3.436, 4.994], [5.792, 6.293, 9.926], [10.611, 10.161, 6.319], [3.043, 1.74, 8.894], [5.006, 5.663, 3.531], [6.742, 1.929, 6.609], [2.197, 7.099, 11.03], [5.911, 3.559, 10.239], [11.115, 7.279, 9.384], [3.198, 0.303, 11.095], [0.404, 9.391, 4.027], [0.884, 0.307, 8.157], [2.819, 1.813, 2.926], [6.248, 11.024, 3.094], [2.014, 1.608, 5.862], [1.39, 4.313, 7.34], [7.575, 5.036, 8.979], [4.033, 3.673, 5.166], [0.543, 7.182, 2.046], [4.826, 8.244, 0.423], [9.755, 9.885, 8.725], [1.692, 6.962, 4.276], [7.059, 6.582, 1.129], [2.909, 3.106, 0.167], [0.692, 4.129, 4.747], [8.775, 0.619, 7.359], [8.015, 8.438, 5.437], [0.359, 0.851, 1.7], [10.469, 4.891, 8.506], [5.626, 1.399, 8.853], [1.539, 9.52, 1.368], [7.666, 1.093, 0.888], [4.292, 5.798, 0.796], [3.539, 8.857, 9.343], [8.888, 7.68, 3.3], [7.753, 5.379, 3.873], [5.047, 1.718, 1.228], [3.15, 5.353, 9.634], [4.374, 8.674, 5.686], [9.862, 0.405, 10.798], [7.316, 3.933, 1.309], [6.524, 6.358, 5.874], [9.816, 2.875, 1.142], [6.185, 8.555, 3.329], [0.66, 4.919, 10.776], [1.079, 9.601, 9.786], [5.893, 4.349, 7.232], [9.945, 7.78, 7.15], [1.915, 9.577, 6.684], [10.358, 6.077, 4.947], [4.835, 0.204, 5.35], [8.251, 10.85, 5.087], [7.549, 7.566, 8.163], [6.551, 2.992, 3.626], [10.912, 1.029, 4.517], [6.631, 10.16, 7.334], [8.771, 2.617, 9.316], [3.648, 8.263, 2.926], [9.198, 10.336, 2.209], [9.763, 8.113, 0.324], [10.104, 5.186, 2.438], [8.941, 5.45, 10.902], [8.623, 1.649, 3.134], [0.268, 2.409, 9.514], [1.936, 7.376, 7.718], [8.767, 5.506, 6.757]], "Ta": [[9.616, 0.814, 1.397], [1.706, 8.521, 3.067], [3.478, 8.601, 7.32], [8.459, 6.622, 5.131], [0.541, 5.677, 3.524], [4.079, 7.204, 10.302], [6.269, 6.174, 7.816], [6.539, 1.521, 2.298], [6.98, 5.071, 10.992], [5.589, 0.426, 7.056]], "Zr": [[8.651, 3.69, 2.916], [2.456, 4.922, 0.614], [8.611, 9.703, 6.987], [10.508, 4.345, 6.379], [5.801, 4.508, 4.861], [2.605, 10.87, 9.287], [4.387, 2.138, 10.538], [10.241, 3.648, 10.487], [2.21, 0.379, 1.738], [7.982, 9.574, 3.593], [10.082, 0.826, 8.851], [5.223, 7.095, 2.193], [9.274, 6.542, 8.663], [0.974, 10.912, 5.269], [4.663, 9.825, 4.064], [1.494, 2.313, 7.752], [1.362, 5.734, 8.86], [2.415, 3.003, 4.386], [9.098, 6.789, 1.527], [9.236, 1.429, 5.441], [6.952, 2.945, 8.408], [0.251, 8.969, 7.886], [0.549, 8.284, 0.021]]}}, "run_times": ["melt and quench on the learned potential PET-MAD-S 1.6 (with VASP's single points, to correct its pressure), 6 runs (101 to 104 atoms): 3,396 to 10,799 s each on 4 vCPUs (AMD EPYC, Intel Xeon).", "r²SCAN+rVV10 relaxation in VASP, 6 runs (101 to 104 atoms): 484 to 2,593 s each on 16 vCPUs (AMD EPYC, Intel Xeon).", "r²SCAN response to a field in VASP, 4 runs (101 to 104 atoms): 1,341 to 2,203 s each on 16 vCPUs (AMD EPYC, Intel Xeon).", "r²SCAN+rVV10 force constants in VASP, 4 runs (101 to 104 atoms): 426 to 809 s each on 16 vCPUs (AMD EPYC, Intel Xeon).", "r²SCAN+rVV10 elastic constants in VASP, 6 runs (101 to 104 atoms): 872 to 1,353 s each on 16 vCPUs (AMD EPYC, Intel Xeon).", "HSE06 levels in VASP, 4 runs (101 to 104 atoms): 247 to 321 s each on 16 vCPUs (AMD EPYC, Intel Xeon).", "r²SCAN optical spectrum in VASP, 4 runs (101 to 104 atoms): 562 to 1,020 s each on 16 vCPUs (AMD EPYC, Intel Xeon)."]}